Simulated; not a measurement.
{"formula": "MnRhPd14", "space_group": "Amm2", "property": "relaxed structure and formation energy", "method": {"name": "r²SCAN", "program": "dft", "known_error": "On magnetic metals in our tests, it missed measured formation enthalpies by 0.08 eV per atom and volumes by 2% on average. Its competing phases and elements may have used any of our builds. Put on one zero, their energies agreed within 0.13 meV per atom in nine of ten, but about one magnetic run in fifty ended in another state."}, "notes": ["A learned potential took the relaxation's first steps, and DFT finished it. No distortion of lower symmetry was looked for, except any that an order of spins or orbitals brings, so the crystal may be unstable against one.", "The hull is built from a list of measured and predicted phases of these elements, in the same method. Most of those were relaxed by a learned potential and then loosely by DFT, which in a few left the potential's cell as it was.", "In our tests the cohesive energies of 22 transition metals missed by 0.4 eV per atom on average, and a compound carries its elements' errors in proportion.", "The states at the Fermi level are averaged over about 0.1 eV.", "A label such as Pd1 counts that element's sites, in the structure's order.", "Our list of phases has no other structure of this formula, so none was compared.", "A non-collinear magnetic order, of which none was calculated, may be lower.", "The calculation leaves out spin–orbit coupling, which is strong on Rh, and can change or remove the moments, and with them the order and any gap.", "r²SCAN can give a metal moments that are too large, or that the real one lacks, and can choose the wrong order."], "structure": {"cell": {"a": 9.054, "b": 5.514, "c": 9.563}, "sites": [["Mn", "2a", 0, 0, 0], ["Rh", "2a", 0, 0, 0.4993], ["Pd", "2b", 0.5, 0, 0.1671], ["Pd", "2b", 0.5, 0, 0.6668], ["Pd", "4c", 0.2477, 0, 0.3347], ["Pd", "4c", 0.2486, 0, 0.8347], ["Pd", "4d", 0, 0.2497, 0.2515], ["Pd", "4e", 0.5, 0.2497, 0.9172], ["Pd", "8f", 0.2453, 0.25, 0.0828]], "relaxed_in": "r²SCAN", "before_relaxation": {"source": "a calculated one from the Alexandria database", "space_group": "Amm2", "cell": {"a": 9.134, "b": 5.563, "c": 9.608}, "sites": [["Mn", "2a", 0, 0, 0], ["Rh", "2a", 0, 0, 0.4996], ["Pd", "2b", 0.5, 0, 0.1647], ["Pd", "2b", 0.5, 0, 0.6646], ["Pd", "4c", 0.2481, 0, 0.3337], ["Pd", "4c", 0.2478, 0, 0.8339], ["Pd", "4d", 0, 0.2498, 0.2517], ["Pd", "4e", 0.5, 0.2497, 0.915], ["Pd", "8f", 0.2448, 0.2495, 0.0819]]}}, "values": {"formation_energy_eV_per_atom": -0.068, "energy_above_hull_meV_per_atom": 32, "cohesive_energy_eV_per_atom": 4.2, "band_gap_eV": 0.0, "states_at_fermi_level_per_eV_per_atom": 1.06, "unenhanced_sommerfeld_coefficient_mJ_per_K2_per_mol_of_atoms": 2.5, "density_g_per_cm3": 11.46, "volume_Å3_per_atom": 14.92, "magnetic_order": "ferromagnetic", "kind_of_order_is_decided_in_this_method": true, "net_moment_μB_per_formula_unit": 10.95, "dimensions_of_bonding": 3, "is_polar": true, "nearest_neighbours_Å": {"Mn–Pd": 2.73, "Rh–Pd": 2.73, "Pd–Pd": 2.74}, "neighbours": {"Mn": "10 Pd (4 at 2.73, 4 at 2.75 and 2 at 2.77 Å) and 2 Rh at 2.76 Å [anticuboctahedron]", "Rh": "10 Pd (4 at 2.73, 4 at 2.74 and 2 at 2.78 Å) and 2 Mn at 2.76 Å [anticuboctahedron]", "Pd1, Pd2 and Pd6": "12 Pd at 2.75 to 2.81 Å [anticuboctahedron]", "Pd3": "1 Rh at 2.74 Å and 11 Pd at 2.74 to 2.79 Å [cuboctahedron]", "Pd4": "11 Pd at 2.74 to 2.79 Å and 1 Mn at 2.75 Å [cuboctahedron]", "Pd5": "2 Rh at 2.74 and 2.78 Å, 8 Pd (2 at 2.74, 3 at 2.75 and 3 at 2.76 Å) and 2 Mn at 2.75 and 2.77 Å [anticuboctahedron]", "Pd7": "1 Mn at 2.73 Å, 1 Rh at 2.73 Å and 10 Pd at 2.74 to 2.81 Å [cuboctahedron]"}, "lowest_mixture_of_other_formulas": [{"formula": "MnPd10", "space_group": "C2/m", "share_of_atoms": 0.688, "formation_energy_eV_per_atom": -0.144, "structure_is_by_analogy": true}, {"formula": "Pd", "share_of_atoms": 0.25}, {"formula": "Rh", "share_of_atoms": 0.062}], "energy_above_that_mixture_meV_per_atom": 32}, "notes_on_the_results": {"notes": ["The formation energy is relative to antiferromagnetic δ-Mn (lower in r²SCAN than its usual form), fcc Rh and fcc Pd (ferromagnetic in r²SCAN, unlike the real metal; the moments lower that metal by about 10 meV per Pd atom)."]}, "run_times": {"relaxation_and_ground_state": ["The learned potential PET-OMat, first guess at the structure, which DFT may not use (16 atoms): 13 s on 4 vCPUs (Intel Xeon).", "r²SCAN single point (16 atoms, 48 k-points, spin-polarised): 27 s on 4 vCPUs (AMD EPYC).", "r²SCAN single point, 10 runs (spin-polarised): from 27 s (16 atoms, 180 k-points, light settings) to 8.5 min (64 atoms, 48 k-points, light settings) on 16 vCPUs, summing to 28 min.", "r²SCAN relaxation, 2 runs (spin-polarised): 48 s (16 atoms, 180 k-points, 5 steps) and 4.5 min (32 atoms, 80 k-points, 4 steps) on 16 vCPUs (Intel Xeon).", "r²SCAN single point (32 atoms, 96 k-points, spin-polarised, light settings): 45 s on 16 vCPUs (AMD EPYC).", "r²SCAN single point with band energies (16 atoms, 1,008 k-points, bands at 188 k-points, spin-polarised): 2.8 min on 16 vCPUs (AMD EPYC).", "Together these used 9.8 vCPU-hours."]}}